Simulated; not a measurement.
{"formula": "Sc2Pt2InAl3", "space_group": "Cm", "property": "relaxed structure and formation energy", "method": {"name": "r²SCAN", "program": "dft", "known_error": "On alloys and other crystals with few anions or none in our tests, it missed measured formation enthalpies by 0.05 eV per atom and volumes by 1.5% on average. Its competing phases and elements may have used any of our builds. Put on one zero, their energies agreed within 0.13 meV per atom in nine of ten, but about one magnetic run in fifty ended in another state."}, "notes": ["A learned potential took the relaxation's first steps, and DFT finished it. No distortion of lower symmetry was looked for, except any that an order of spins or orbitals brings, so the crystal may be unstable against one.", "The values with spin–orbit coupling rest on a further run, with no atom moved. All the others leave it out.", "The hull is built from a list of measured and predicted phases of these elements, in the same method. Most of those were relaxed by a learned potential and then loosely by DFT, which in a few left the potential's cell as it was.", "In our tests the cohesive energies of 22 transition metals missed by 0.4 eV per atom on average, and a compound carries its elements' errors in proportion.", "The states at the Fermi level are averaged over about 0.1 eV.", "A label such as Sc1 counts that element's sites, in the structure's order.", "Our list of phases has no other structure of this formula, so none was compared."], "values": {"formation_energy_eV_per_atom": -0.973, "energy_above_hull_meV_per_atom": 33, "cohesive_energy_eV_per_atom": 5.05, "band_gap_eV": 0.0, "states_at_fermi_level_per_eV_per_atom": 0.37, "unenhanced_sommerfeld_coefficient_mJ_per_K2_per_mol_of_atoms": 0.87, "density_g_per_cm3": 7.77, "volume_Å3_per_atom": 18.06, "magnetic_order": "none", "formation_energy_with_spin_orbit_eV_per_atom": -0.967, "band_gap_with_spin_orbit_eV": 0.0, "states_at_fermi_level_with_spin_orbit_per_eV_per_atom": 0.39, "dimensions_of_bonding": 3, "is_polar": true, "nearest_neighbours_Å": {"Pt–Al": 2.5, "Pt–In": 2.71, "Sc–Pt": 2.72}, "neighbours": {"Sc1": "3 Pt (1 at 2.72 and 2 at 3.05 Å), 8 Al at 2.95 to 3.41 Å, 2 In at 3.07 Å and 1 Sc at 3.61 Å [1 more Pt at 3.52 Å]", "Sc2": "3 Pt (1 at 2.87 and 2 at 2.95 Å), 7 Al at 3.01 to 3.30 Å, 3 In (2 at 3.22 and 1 at 3.36 Å) and 1 Sc at 3.61 Å [1 more Pt at 3.59 Å]", "Pt1": "5 Al (1 at 2.54, 2 at 2.56 and 2 at 2.60 Å), 1 In at 2.71 Å and 3 Sc (1 at 2.72 and 2 at 3.05 Å)", "Pt2": "4 Al (1 at 2.50, 1 at 2.55 and 2 at 2.56 Å), 2 In at 2.77 Å and 3 Sc (1 at 2.87 and 2 at 2.95 Å)", "In": "3 Pt (1 at 2.71 and 2 at 2.77 Å), 4 Al (1 at 2.80, 1 at 2.84 and 2 at 3.12 Å) and 5 Sc (2 at 3.07, 2 at 3.22 and 1 at 3.36 Å)", "Al1": "3 Pt (1 at 2.54 and 2 at 2.56 Å), 1 In at 2.84 Å, 3 Al (1 at 2.85 and 2 at 3.12 Å) and 5 Sc (2 at 2.95, 1 at 3.08 and 2 at 3.30 Å)", "Al2": "3 Pt (1 at 2.50 and 2 at 2.56 Å), 4 Al (1 at 2.75, 1 at 2.85 and 2 at 3.12 Å) and 5 Sc (2 at 3.01, 1 at 3.12 and 2 at 3.19 Å)", "Al3": "3 Pt (1 at 2.55 and 2 at 2.60 Å), 1 Al at 2.75 Å, 3 In (1 at 2.80 and 2 at 3.12 Å) and 5 Sc (3 at 3.11 and 2 at 3.41 Å)"}, "lowest_mixture_of_other_formulas": [{"formula": "ScPtAl", "space_group": "Pnma", "share_of_atoms": 0.525, "formation_energy_eV_per_atom": -1.232, "structure_is_by_analogy": true}, {"formula": "Sc4Pt9Al24", "space_group": "P-1", "share_of_atoms": 0.308, "formation_energy_eV_per_atom": -0.949, "structure_is_by_analogy": true}, {"formula": "ScIn3", "space_group": "Pm-3m", "share_of_atoms": 0.167, "formation_energy_eV_per_atom": -0.396, "structure_is_from": "the Materials Project"}], "energy_above_that_mixture_meV_per_atom": 33}, "structure": {"cell": {"a": 9.874, "b": 4.203, "c": 6.964, "beta": 90.46}, "sites": [["Sc", "2a", 0, 0, 0], ["Sc", "2a", 0.1471, 0, 0.527], ["Pt", "2a", 0.2757, 0, 0.0114], ["Pt", "2a", 0.8566, 0, 0.5354], ["In", "2a", 0.4506, 0, 0.3131], ["Al", "2a", 0.4288, 0, 0.7201], ["Al", "2a", 0.7079, 0, 0.8246], ["Al", "2a", 0.7261, 0, 0.2182]], "relaxed_in": "r²SCAN", "before_relaxation": {"source": "a calculated one from the Open Quantum Materials Database", "space_group": "Cm", "cell": {"a": 9.905, "b": 4.23, "c": 6.946, "beta": 90.32}, "sites": [["Sc", "2a", 0, 0, 0], ["Sc", "2a", 0.1492, 0, 0.5281], ["Pt", "2a", 0.2755, 0, 0.0117], ["Pt", "2a", 0.8589, 0, 0.5373], ["In", "2a", 0.453, 0, 0.313], ["Al", "2a", 0.432, 0, 0.7216], ["Al", "2a", 0.7057, 0, 0.8248], ["Al", "2a", 0.7266, 0, 0.2197]]}}, "notes_on_the_results": {"notes": ["The formation energy is relative to hcp Sc (ferromagnetic in r²SCAN, unlike the real metal; the moments lower that metal by about 40 meV per Sc atom), fcc Pt, tetragonal In and fcc Al.", "No lower state came from starting with parallel or opposed spins."]}, "run_times": {"relaxation_and_ground_state": ["The learned potential PET-MAD, first guess at the structure, which DFT may not use (8 atoms): 13 s on 4 vCPUs (AMD EPYC).", "r²SCAN single point, 8 runs (8 atoms): from 11 s (240 k-points, light settings) to 29 s (240 k-points, spin-polarised, light settings) on 4 vCPUs, summing to 2.6 min.", "r²SCAN single point, 5 runs: from 13 s (8 atoms, 576 k-points) to 27 s (16 atoms, 120 k-points, spin-polarised, light settings) on 16 vCPUs (AMD EPYC), summing to 1.7 min.", "r²SCAN relaxation, 2 runs (8 atoms): 14 s (288 k-points, 6 steps) and 23 s (576 k-points, 5 steps) on 16 vCPUs (AMD EPYC).", "r²SCAN single point with band energies (8 atoms, 288 k-points, bands at 424 k-points): 15 s on 16 vCPUs (AMD EPYC).", "r²SCAN single point with density of states (8 atoms, 144 k-points, 1,152-point k-mesh for the density of states): 9 s on 16 vCPUs (AMD EPYC).", "r²SCAN+SOC single point with density of states (8 atoms, 144 k-points, 1,152-point k-mesh for the density of states): 30 s on 16 vCPUs (AMD EPYC).", "Together these used 62 vCPU-minutes."]}}